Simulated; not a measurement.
{"formula": "NpB12H12", "space_group": "P1", "property": "Mössbauer parameters", "of": {"nucleus": "237Np"}, "method": {"name": "r²SCAN", "program": "dft", "known_error": "In our tests its isomer shifts missed 6 measured ones by 6 mm/s on average, of a range of 92."}, "notes": ["The parameters are for atoms at rest. They are calculated with harder PAW data than usual. Velocities are for the γ ray of 59.54 keV. The coupling is eQVzz, for the ground level's tabulated quadrupole moment Q of +3886 mb (Stone, IAEA, INDC(NDS)-0833, 2021). A site's number counts its element's sites in the structure's order.", "The isomer shift is against NpAl₂, from the density at the nucleus by a straight line that is fitted to the measured shifts of 6 sites. So few sites, of which only one is in a metal, make the known error itself unsure. The one of Np(VI) was missed by 16 mm/s when it was left out of the fit. We haven't compared this nucleus's calculated couplings with measured ones.", "Spin–orbit coupling is left out, which can move the gradients at and beside Np. In our tests it moved some heavy elements' by next to nothing, and Bi's in Bi₂Se₃ by over half.", "The gradients are those of the magnetic state, whose order, uneven filling of the orbitals or slight distortion can give a site a gradient or an asymmetry that the structure's symmetry forbids.", "The remaining notes are on the crystal's structure and ground state.", "A partly filled 5f shell has several states in r²SCAN, and a calculation can end in one that is up to 0.1 eV per atom above the lowest, with another gap and another ranking of the magnetic orders. An order of the 5f electrons can distort a crystal far more here than it really does: in our tests it strained a cubic one by 3.5%.", "The ground state's moments on neptunium are the spins alone, without the orbital moments that spin–orbit coupling brings. The real moments on neptunium, and their order, may be quite different, or they may vanish.", "r²SCAN puts the filled 5f levels of neptunium too high and the empty ones too low, so the real gap may be much wider than r²SCAN's.", "r²SCAN can choose the wrong magnetic order, or give one to a crystal that really has none."], "caution": "The crystal's structure or ground state is in some doubt; see the notes after the results.", "structure": {"cell": {"a": 6.836, "b": 12.146, "c": 13.164, "alpha": 62.69, "beta": 75.09, "gamma": 88.75}, "sites": [["Np", "1a", 0, 0, 0], ["Np", "1a", 0.2445, 0.5657, 0.5], ["Np", "1a", 0.4994, 0.5003, 0.9993], ["Np", "1a", 0.7457, 0.0843, 0.5007], ["B", "1a", 0.0062, 0.1718, 0.2546], ["B", "1a", 0.014, 0.1796, 0.7499], ["B", "1a", 0.0182, 0.293, 0.6032], ["B", "1a", 0.0323, 0.2291, 0.0163], ["B", "1a", 0.0762, 0.0375, 0.7485], ["B", "1a", 0.0798, 0.2193, 0.5123], ["B", "1a", 0.0827, 0.3344, 0.163], ["B", "1a", 0.097, 0.3696, 0.0161], ["B", "1a", 0.1145, 0.0622, 0.6003], ["B", "1a", 0.1764, 0.2269, 0.1104], ["B", "1a", 0.1795, 0.7795, 0.1558], ["B", "1a", 0.2288, 0.293, 0.6583], ["B", "1a", 0.2594, 0.6386, 0.2485], ["B", "1a", 0.2644, 0.1367, 0.7476], ["B", "1a", 0.2705, 0.3164, 0.5116], ["B", "1a", 0.2733, 0.6737, 0.1], ["B", "1a", 0.3257, 0.7786, 0.2498], ["B", "1a", 0.3267, 0.0631, 0.6556], ["B", "1a", 0.3285, 0.1741, 0.5097], ["B", "1a", 0.3445, 0.8361, 0.0106], ["B", "1a", 0.3758, 0.9015, 0.1016], ["B", "1a", 0.4182, 0.6234, 0.6617], ["B", "1a", 0.4225, 0.2202, 0.5993], ["B", "1a", 0.4751, 0.6083, 0.1609], ["B", "1a", 0.4902, 0.785, 0.6081], ["B", "1a", 0.4923, 0.6741, 0.7538], ["B", "1a", 0.5087, 0.6721, 0.2523], ["B", "1a", 0.5297, 0.731, 0.0141], ["B", "1a", 0.5739, 0.7146, 0.5154], ["B", "1a", 0.5763, 0.5354, 0.7508], ["B", "1a", 0.5816, 0.8349, 0.162], ["B", "1a", 0.593, 0.8715, 0.0148], ["B", "1a", 0.6247, 0.5607, 0.602], ["B", "1a", 0.6765, 0.7293, 0.107], ["B", "1a", 0.6816, 0.281, 0.1541], ["B", "1a", 0.6952, 0.7955, 0.6641], ["B", "1a", 0.7469, 0.82, 0.5174], ["B", "1a", 0.748, 0.6425, 0.7517], ["B", "1a", 0.7572, 0.1395, 0.2492], ["B", "1a", 0.7747, 0.1739, 0.1], ["B", "1a", 0.8258, 0.2802, 0.2487], ["B", "1a", 0.8292, 0.6814, 0.5133], ["B", "1a", 0.8297, 0.572, 0.6586], ["B", "1a", 0.8492, 0.3361, 0.0097], ["B", "1a", 0.8794, 0.4021, 0.1004], ["B", "1a", 0.9065, 0.7324, 0.6052], ["B", "1a", 0.9237, 0.1337, 0.6596], ["B", "1a", 0.9731, 0.1071, 0.1636], ["H", "1a", 0.0027, 0.0004, 0.1892], ["H", "1a", 0.0029, 0.7959, 0.1759], ["H", "1a", 0.0091, 0.9373, 0.833], ["H", "1a", 0.0163, 0.2515, 0.4269], ["H", "1a", 0.0622, 0.1117, 0.3423], ["H", "1a", 0.072, 0.9822, 0.5774], ["H", "1a", 0.0766, 0.7725, 0.5849], ["H", "1a", 0.1117, 0.2145, 0.9311], ["H", "1a", 0.1391, 0.5563, 0.3325], ["H", "1a", 0.1691, 0.6169, 0.0751], ["H", "1a", 0.1901, 0.3899, 0.1881], ["H", "1a", 0.2125, 0.4535, 0.9318], ["H", "1a", 0.2443, 0.5842, 0.6836], ["H", "1a", 0.2537, 0.7953, 0.3345], ["H", "1a", 0.2648, 0.3731, 0.6829], ["H", "1a", 0.2851, 0.8925, 0.9241], ["H", "1a", 0.33, 0.1084, 0.8321], ["H", "1a", 0.339, 0.0063, 0.0774], ["H", "1a", 0.3445, 0.4142, 0.4258], ["H", "1a", 0.3477, 0.2045, 0.094], ["H", "1a", 0.3692, 0.8579, 0.589], ["H", "1a", 0.3716, 0.67, 0.8407], ["H", "1a", 0.4341, 0.9806, 0.6759], ["H", "1a", 0.4382, 0.1713, 0.4238], ["H", "1a", 0.5053, 0.2982, 0.1731], ["H", "1a", 0.506, 0.5019, 0.1859], ["H", "1a", 0.5121, 0.7426, 0.4301], ["H", "1a", 0.5178, 0.4336, 0.835], ["H", "1a", 0.568, 0.6116, 0.3389], ["H", "1a", 0.5974, 0.4802, 0.5766], ["H", "1a", 0.6008, 0.253, 0.5728], ["H", "1a", 0.6049, 0.7174, 0.9281], ["H", "1a", 0.6344, 0.0589, 0.333], ["H", "1a", 0.6706, 0.1173, 0.0748], ["H", "1a", 0.6891, 0.8906, 0.1868], ["H", "1a", 0.7067, 0.957, 0.9308], ["H", "1a", 0.7209, 0.877, 0.6893], ["H", "1a", 0.7464, 0.0975, 0.6853], ["H", "1a", 0.7517, 0.2991, 0.3323], ["H", "1a", 0.7928, 0.3936, 0.9223], ["H", "1a", 0.8119, 0.6168, 0.8366], ["H", "1a", 0.8135, 0.9199, 0.4331], ["H", "1a", 0.8442, 0.5074, 0.0751], ["H", "1a", 0.8486, 0.7085, 0.0889], ["H", "1a", 0.8994, 0.1813, 0.8355], ["H", "1a", 0.912, 0.3759, 0.582], ["H", "1a", 0.9454, 0.6823, 0.4271], ["H", "1a", 0.9467, 0.4941, 0.6818]], "relaxed_in": "r²SCAN", "starting_structure": "a guess, made by putting other elements into another crystal's structure, and relaxing or resizing it with learned potentials"}, "values": {"sites": {"Np1": {"isomer_shift_mm_per_s": 60, "quadrupole_coupling_mm_per_s": null}, "Np2": {"isomer_shift_mm_per_s": 60, "quadrupole_coupling_mm_per_s": null}, "Np3": {"isomer_shift_mm_per_s": 59, "quadrupole_coupling_mm_per_s": null}, "Np4": {"isomer_shift_mm_per_s": 59, "quadrupole_coupling_mm_per_s": null}}, "mean_isomer_shift_mm_per_s": 59}, "ground_state": {"method": "r²SCAN", "program": "dft", "energy_above_hull_meV_per_atom": 0, "magnetic_order": "ferromagnetic", "kind_of_order_is_decided_in_this_method": false}, "notes_on_the_results": {"notes": ["At Np1 the calculation gives a quadrupole coupling eQVzz of +54.56 mm/s, from Vzz = +27.9 at 85° to its shortest bond (to H) and η = 0.61, with Vzz in 10²¹ V/m².", "At Np2 the calculation gives a quadrupole coupling eQVzz of +36.13 mm/s, from Vzz = +18.5 at 87° to its shortest bond (to H) and η = 0.81, with Vzz in 10²¹ V/m².", "At Np3 the calculation gives a quadrupole coupling eQVzz of +57.00 mm/s, from Vzz = +29.1 at 88° to its shortest bond (to H) and η = 0.45, with Vzz in 10²¹ V/m².", "At Np4 the calculation gives a quadrupole coupling eQVzz of +51.91 mm/s, from Vzz = +26.5 at 86° to its shortest bond (to H) and η = 0.47, with Vzz in 10²¹ V/m².", "No quadrupole coupling is given as a value, since the f shell may be partly filled, and this calculation can't be relied on for which of its orbitals are filled.", "No hyperfine field is given, since at Np it usually comes mostly from the 5f electrons' orbital moment, which needs spin–orbit coupling.", "The remaining notes are on the crystal's structure and ground state.", "The crystal's relaxation began in space group P31c with 50 atoms in the primitive cell, and didn't keep that symmetry.", "The magnetic order is undecided, since the lowest states are too close to rank with confidence."]}, "run_times": {"this_property": ["r²SCAN single point with electric field gradients (100 atoms, 72 k-points, spin-polarised, 800 eV cutoff): 43 min on 32 vCPUs (Intel Xeon)."]}}